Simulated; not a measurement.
{"formula": "FeSCl7", "space_group": "P2_1/c", "property": "Bader charges", "method": {"name": "r²SCAN+U+rVV10 (U = 2.5 eV on Fe), with Bader's analysis of the density", "program": "our DFT code", "known_error": "In our tests on over 100 crystals, our DFT code's and VASP's mean charges of an element differed by 0.01 e in the median, and by about 0.3 e at most, in perchlorates, where our DFT code's match a calculation with all the electrons."}, "notes": ["Sites are numbered by element in the order of the structure's list, and are given only where an element's atoms differ by 0.05 e or more.", "A Bader charge is not an oxidation state: in a salt it's usually smaller, and in an alloy it also counts how the atoms share the space.", "Our own script averages the atoms' charges, and gives any maximum of the density on a bond between two like atoms of a non-metal or metalloid to those atoms.", "The remaining notes are on the crystal's structure and ground state.", "In our tests on five chlorides and bromides, the gap in r²SCAN with a U was up to 1.5 eV too narrow.", "r²SCAN+U+rVV10 can choose the wrong magnetic order, or give one to a crystal that really has none."], "values": {"mean_charges_e": {"Fe": 1.61, "S": 0.97, "Cl": -0.37}, "charges_of_unlike_sites_e": {"Cl1": -0.56, "Cl2": -0.57, "Cl3": -0.58, "Cl4": -0.1, "Cl5": -0.1, "Cl6": -0.1, "Cl7": -0.57}, "mean_basin_volumes_Å3": {"Fe": 11.2, "S": 13.8, "Cl": 31.1}}, "structure": {"cell": {"a": 6.33, "b": 11.972, "c": 13.526, "beta": 101.49}, "sites": [["Fe", "4e", 0.115, 0.0174, 0.2355], ["S", "4e", 0.4704, 0.7461, 0.414], ["Cl", "4e", 0.006, 0.5539, 0.1261], ["Cl", "4e", 0.1085, 0.5753, 0.4021], ["Cl", "4e", 0.1546, 0.6652, 0.7253], ["Cl", "4e", 0.3096, 0.1415, 0.6115], ["Cl", "4e", 0.3121, 0.666, 0.003], ["Cl", "4e", 0.3501, 0.1428, 0.9857], ["Cl", "4e", 0.4303, 0.1004, 0.2486]], "relaxed_in": "r²SCAN+U+rVV10 (U = 2.5 eV on Fe)", "starting_structure": "a measured one from the Crystallography Open Database"}, "ground_state": {"method": "r²SCAN+U+rVV10", "program": "our DFT code", "energy_above_hull_meV_per_atom": 0, "magnetic_order": "antiferromagnetic"}, "notes_on_the_results": {"notes": ["The basins leave out 3% of the cell, where the density is under 0.001 electrons per bohr³."]}, "run_times": {"this_property": ["Our DFT code, r²SCAN+U+rVV10 single point with Bader charges (72 atoms, 24 k-points, spin-polarised): 3.7 min on 16 vCPUs (AMD EPYC)."]}}